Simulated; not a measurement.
{"formula": "Ca3SnI2", "space_group": "Immm", "property": "refractive index and optical absorption", "method": {"name": "r²SCAN+rVV10 by independent particles, moved to HSE06's gap, without excitons, local fields, phonons or spin–orbit coupling", "program": "dft", "known_error": "In our tests on 54 crystals with direct gaps over 1.2 eV, it missed the refractive index measured below the gap by 3% on average, while Abbe numbers were about a quarter too high, and absorption near the edge was often only half the measured."}, "notes": ["If p, d or f levels of I form a band edge, spin–orbit coupling mixes them, which can brighten a weak or forbidden transition, though not one that parity forbids, and can shrink the spread between polarisations.", "Coordinates of k are in the reciprocal axes of the conventional cell."], "caution": "Some of these results are doubtful; see the notes after them.", "values": {"refractive_index_at_long_wavelengths": 2.9, "electronic_permittivity": 8.39, "refractive_index_at_589_nm": 3.26, "refractive_index_at_589_nm_by_polarisation": {"along a": 2.67, "along b": 3.39, "along c": 3.68}, "birefringence_at_long_wavelengths": 0.229, "birefringence_at_589_nm": 1.006, "abbe_number": null, "onset_of_direct_absorption_at_1_per_μm_eV": 0.75, "onset_above_band_gap_eV": 0.21, "onset_of_direct_absorption_at_10_per_μm_eV": 1.72, "direct_absorption_at_589_nm_per_μm": 21, "efficiency_of_an_ideal_solar_cell_0.5_μm_thick_by_direct_absorption_percent": 13.7}, "structure": {"cell": {"a": 4.659, "b": 6.265, "c": 14.235}, "sites": [["Ca", "2a", 0, 0, 0], ["Ca", "4i", 0, 0, 0.3621], ["Sn", "2d", 0.5, 0, 0.5], ["I", "4j", 0.5, 0, 0.1815]], "relaxed_in": "r²SCAN+rVV10", "starting_structure": "a guess, made by putting other elements into a known structure and scaling its cell"}, "ground_state": {"method": "r²SCAN+rVV10", "program": "dft", "energy_above_hull_meV_per_atom": 66, "magnetic_order": "none"}, "notes_on_the_results": {"notes": ["Every transition is moved up by 0.28 eV, which makes the least direct gap 0.71 eV, as in HSE06. The band gap in HSE06 is 0.53 eV, and without phonons nothing is absorbed between the two.", "The transition across r²SCAN+rVV10's least direct gap, at the zone-boundary point k = (0, 0, 1), is weak: its Kane energy 2|p|²/m is 0.49 eV, as a mean over polarisations (1.5 along a, 0.00 along b and 0.00 along c). The first transition at that point whose mean Kane energy is 1 eV or more lies 2.34 eV higher.", "Some polarisation reaches 1 per μm at 0.71 eV, and at 1.45 eV all of them do, a spread of 0.73 eV. By axis, it is first reached at 0.71 eV along a, 1.15 eV along b and 1.45 eV along c.", "Up to 8 eV, the mean ε₂, smoothed by 0.1 eV, has peaks of 9.0 at 2.6 eV and 7.3 at 7.4 eV.", "Light of 589 nm lies above the direct gap, so the index there is the real part of a complex one, which we haven't tested and which can change fast with the wavelength. The mean index doesn't rise from 656 nm to 486, where it is 3.36 and 3.01, so it has no Abbe number.", "Sunlight (AM1.5G) offers 65.7 mA/cm² above the band gap of 0.53 eV, of which a film 500 nm thick on a mirror, with no reflection at its front, absorbs 55.5 by direct transitions. With only the radiative loss of a perfect absorber with that gap, a film's efficiency would be 13.7%.", "Where absorption is strong near so narrow a direct gap, a small error in that gap changes the index greatly, even at long wavelengths. So the index, the permittivity and any birefringence may be far off.", "The onsets share the error of HSE06's gap. In our tests on 27 semiconductors to which it gave under 1 eV, HSE06 missed the measured gap by 0.2 eV on average.", "The remaining notes are on the crystal's structure and ground state.", "In r²SCAN+rVV10, a gap as narrow as this crystal's is often half the real one, or less."]}, "run_times": {"this_property": ["HSE06 single point with band energies, 2 runs (6 atoms, 72 k-points): 15 s (bands at 2 k-points) and 19 s (bands at 4 k-points) on 16 vCPUs (Intel Xeon).", "r²SCAN+rVV10 single point with independent-particle optics (6 atoms, 160 k-points, 80-point k-mesh for the optics, 91 bands, k·p interpolation between the k-points): 74 s on 4 vCPUs (Intel Xeon).", "r²SCAN+rVV10 single point with independent-particle optics (6 atoms, 160 k-points, 1 k-point for the optics, 24 empty bands): 41 s on 4 vCPUs (Intel Xeon).", "Together these used 17 vCPU-minutes."]}}